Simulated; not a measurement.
{"formula": "Ti6AuGa", "space_group": "Pm-3", "property": "plasma frequency and Fermi velocity", "method": {"name": "r²SCAN", "program": "The DFT code and BoltzTraP2 26.3.1", "known_error": "In our tests on 28 metals, its plasma frequencies missed the measured ones by 13% in the median and were mostly too high, most of all in the magnets Fe and FeSn, at 1.7 and 2.6 times the measured."}, "notes": ["BoltzTraP2 interpolated the bands from 2353 irreducible k-points. The sums over the Fermi surface are at 300 K, without spin–orbit coupling, averaged over magnetic domains. The plasma frequency is Drude's, unscreened. All electrons are taken to have one mean free path λ, which isn't calculated. Correlations that make electrons heavier are left out.", "These are the figures of the magnetic order that is given, and can change much with that order."], "caution": "The crystal's structure or ground state is in some doubt; see the notes after the results.", "structure": {"cell": {"a": 5.074}, "sites": [["Ti", "6f", 0.2486, 0, 0.5], ["Au", "1a", 0, 0, 0], ["Ga", "1b", 0.5, 0.5, 0.5]], "relaxed_in": "r²SCAN", "starting_structure": "a calculated one from the Open Quantum Materials Database"}, "values": {"plasma_frequency_eV": 2.18, "rms_fermi_velocity_1e5_m_per_s": 1.7, "resistivity_times_mean_free_path_1e-16_ohm_m2": 19.0}, "ground_state": {"method": "r²SCAN", "program": "dft", "energy_above_hull_meV_per_atom": 0, "magnetic_order": "antiferromagnetic", "kind_of_order_is_decided_in_this_method": false}, "notes_on_the_results": {"notes": ["On their own k-mesh, these sums have 1.03 states per eV and atom at the Fermi level.", "The remaining notes are on the crystal's structure and ground state.", "The magnetic order is undecided, since the lowest states are too close to rank with confidence. DFT often gives a metal weak moments that the real one lacks, so this one's may not be real."]}, "run_times": {"this_property": ["r²SCAN single point with band energies, 13 runs (16 atoms, 432 k-points, spin-polarised): from 55 s (bands at 320 k-points) to 2.0 min (bands at 589 k-points) on 16 vCPUs (AMD EPYC), summing to 19 min.", "BoltzTraP2, band interpolation and Boltzmann transport, 5 runs (16 atoms, 30 bands): from 4 s (63 irreducible k-points) to 42 s (2,353 irreducible k-points) on 4 vCPUs (AMD EPYC), summing to 68 s.", "Together these used 5.0 vCPU-hours."]}}